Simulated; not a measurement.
{"formula": "DyB2C2", "space_group": "P4/mbm", "property": "surface energy and work function", "of": {"face": "(1 0 1)", "termination": "half a plane of Dy, with BC at 0.44 Å beneath it as cut"}, "method": {"name": "r²SCAN on a slab", "program": "our DFT code", "known_error": "In our r²SCAN tests, work functions were 0.2 eV too low on average and up to 0.7 (37 faces of 16 crystals), and five elements' mean surface energies within 21% of measurement; compounds' are untested."}, "notes": ["The surface stress is rough: in our test on one face of a metal, it went from 0.8 to 1.9 N/m with the mesh and the thickness.", "The cut leaves half of one plane on each side, and a face that ends in a whole plane can have very different values.", "The cut breaks 23.4 Dy–B (2.73 Å), 23.4 Dy–C (2.68 Å), 5.9 B–C (1.60 Å) and 2.9 B–B (2.06 Å) bonds per nm², for the two new faces together.", "The slab is bare and stoichiometric. A learned potential (PET-OMat) chose its cut and starting positions, from which r²SCAN relaxed it. A reconstruction may have been missed, and no other thickness was tried.", "The remaining notes are on the crystal's structure and ground state.", "Dy is calculated as trivalent, with its 4f electrons held in the core, so their moment and levels are left out. Its PAW file is pslibrary's, regenerated with an added f projector that was set by agreement with VASP."], "values": {"surface_energy_J_per_m2": 1.96, "work_function_eV": 2.83, "tensile_surface_stress_averaged_over_directions_N_per_m": 1.5, "outer_atoms_move_out_from_slab_middle_A": {"Dy": -0.19}}, "structure": {"cell": {"a": 5.331, "c": 3.563}, "sites": [["Dy", "2a", 0, 0, 0], ["B", "4h", 0.1364, 0.6364, 0.5], ["C", "4h", 0.3378, 0.8378, 0.5]], "relaxed_in": "r²SCAN", "starting_structure": "a measured one from the Crystallography Open Database", "slab": {"atoms": 80, "thickness_A": 11.8, "surface_cell": {"a": 6.41, "b": 10.66, "gamma": 90.0}}}, "ground_state": {"method": "r²SCAN", "program": "our DFT code", "energy_above_hull_meV_per_atom": 0, "magnetic_order_without_4f_moments": "none"}, "notes_on_the_results": {"notes": ["Another cut of this face gives 1.95 J/m², as the mean of its two sides."]}, "run_times": {"this_property": ["The learned potential PET-OMat, first guess at the structure, which DFT may not use (10 atoms): 8 s on 4 vCPUs (AMD EPYC).", "The learned potential PET-OMat, screening and relaxations of candidate slabs, 3 runs (at most 112 atoms): from 89 s (1 face) to 5.3 min (12 faces) on 16 vCPUs (AMD EPYC), summing to 8.7 min.", "Our DFT code, r²SCAN relaxation in a fixed cell, 6 runs (cell with vacuum): from 21 s (30 atoms, 49 k-points, 5 steps) to 97 s (80 atoms, 24 k-points, 8 steps) on 16 vCPUs (AMD EPYC), summing to 5.3 min.", "Our DFT code, r²SCAN single point, 12 runs: from 9 s (10 atoms, 2,299 k-points) to 1.9 min (80 atoms, 54 k-points, cell with vacuum) on 16 vCPUs (AMD EPYC), summing to 7.6 min.", "Together these used 5.8 vCPU-hours.", "These runs were for 6 cuts of its faces together."]}}